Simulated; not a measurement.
{"formula": "Ba2GdTaO6", "space_group": "Fm-3m", "property": "band gap", "method": {"name": "HSE06, without phonons or spin–orbit coupling, but for the values that name the coupling", "program": "dft", "known_error": "In our tests on 35 oxides of early transition metals to which it gave over 4 eV, HSE06's gap was always wider than the measured one, mostly an edge of absorption, by 1.0 eV on average."}, "notes": ["That is with the moments along c, and is only an estimate, since a magnet's band edges may be other states in the two methods.", "The remaining notes are on the crystal's structure and ground state.", "r²SCAN can choose the wrong magnetic order, or give one to a crystal that really has none."], "caution": "The crystal's structure or ground state is in some doubt; see the notes after the results.", "values": {"band_gap_eV": 4.88, "gap_type": "direct", "valence_top_at": "Γ", "conduction_bottom_at": "Γ", "least_direct_gap_eV": 4.88, "band_gap_with_spin_orbit_eV": 4.73}, "structure": {"cell": {"a": 8.52}, "sites": [["Ba", "8c", 0.25, 0.25, 0.25], ["Gd", "4a", 0, 0, 0], ["Ta", "4b", 0.5, 0.5, 0.5], ["O", "24e", 0.2661, 0, 0]], "relaxed_in": "r²SCAN", "starting_structure": "a calculated one from the Materials Project"}, "ground_state": {"method": "r²SCAN", "program": "dft", "energy_above_hull_meV_per_atom": 0, "band_gap_eV": 3.77, "band_gap_with_spin_orbit_eV": 3.62, "magnetic_order": "ferromagnetic", "kind_of_order_is_decided_in_this_method": false}, "notes_on_the_results": {"notes": ["Both edges belong to the majority spin.", "The gap with spin–orbit coupling is HSE06's, less the 0.15 eV that the coupling takes from the gap in r²SCAN on this structure.", "The remaining notes are on the crystal's structure and ground state.", "The magnetic order is undecided, since the lowest states are too close to rank with confidence.", "The gap depends on the order: in r²SCAN and on the same k-points, another state, with opposed spins and no net moment, has a gap that is 0.25 eV wider."]}, "run_times": {"this_property": ["HSE06 single point with band energies (10 atoms, 3×3×3 k-mesh, bands at 3 k-points, spin-polarised): 14 s on 16 vCPUs (AMD EPYC)."]}}